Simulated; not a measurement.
{"formula": "Y3RhPt2ZnIn2", "space_group": "Amm2", "property": "plasma frequency and Fermi velocity", "method": {"name": "r²SCAN", "program": "The DFT code and BoltzTraP2 26.3.1", "known_error": "In our tests on 28 metals, its plasma frequencies missed the measured ones by 13% in the median and were mostly too high, most of all in the magnets Fe and FeSn, at 1.7 and 2.6 times the measured."}, "notes": ["BoltzTraP2 interpolated the bands from 1302 irreducible k-points. The sums over the Fermi surface are at 300 K, without spin–orbit coupling. The plasma frequency is Drude's, unscreened. All electrons are taken to have one mean free path λ, which isn't calculated. Correlations that make electrons heavier are left out."], "values": {"plasma_frequency_eV": 3.75, "rms_fermi_velocity_1e5_m_per_s": 4.1, "resistivity_times_mean_free_path_1e-16_ohm_m2": 15.6, "lowest_plasma_frequency_eV": 3.17, "highest_plasma_frequency_eV": 4.51, "resistivity_times_mean_free_path_along_best_axis_1e-16_ohm_m2": 10.7, "resistivity_times_mean_free_path_along_worst_axis_1e-16_ohm_m2": 21.1}, "structure": {"cell": {"a": 3.829, "b": 12.943, "c": 7.55}, "sites": [["Y", "2a", 0, 0, 0], ["Y", "4d", 0, 0.198, 0.3696], ["Rh", "2a", 0, 0, 0.5499], ["Pt", "4e", 0.5, 0.1675, 0.0756], ["Zn", "2b", 0.5, 0, 0.3173], ["In", "4e", 0.5, 0.122, 0.7034]], "relaxed_in": "r²SCAN", "starting_structure": "a calculated one from the Open Quantum Materials Database"}, "ground_state": {"method": "r²SCAN", "program": "dft", "energy_above_hull_meV_per_atom": 12, "magnetic_order": "none"}, "notes_on_the_results": {"notes": ["The plasma frequency is 4.51 eV along a, 3.44 along b and 3.17 along c, with a root mean square of 3.75. On their own k-mesh, these sums have 0.67 states per eV and atom at the Fermi level.", "The resistivity times λ is 10.7 × 10⁻¹⁶ Ω m² along a, 19.3 along b and 21.1 along c, with a harmonic mean of 15.6."]}, "run_times": {"this_property": ["r²SCAN single point with band energies (9 atoms, 240 k-points, bands at 81 k-points): 33 s on 4 vCPUs (AMD EPYC).", "r²SCAN single point with band energies, 6 runs (9 atoms, 240 k-points): from 16 s (bands at 320 k-points) to 47 s (bands at 1,302 k-points) on 16 vCPUs (AMD EPYC), summing to 2.7 min.", "BoltzTraP2, band interpolation and Boltzmann transport, 4 runs (9 atoms, 7 bands): from 4 s (195 irreducible k-points) to 11 s (1,302 irreducible k-points) on 4 vCPUs (AMD EPYC), summing to 26 s.", "Together these used 47 vCPU-minutes."]}}